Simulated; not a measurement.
{"compound": "Ta(C19H33N3)(NMe2)3", "formula": "C25H51N6Ta", "g_per_mol": 616.7, "ligands_with_charges_guessed_from_their_bond_lengths": {"C19H33N3": "C1CCC(N=C([N-]C2CCCCC2)[N-]C2CCCCC2)CC1, bound by 2 N", "NMe2": "C[N-]C, bound by 1 N"}, "crystal": "The start is a measured structure (at 203 K, Ma K. T. Tin et al., 1998, doi:10.1021/ic980736l; COD 4323255). As it's used here, it's in P-1 and is made of molecules, with 2 C25H51N6Ta in a primitive cell.", "method": "Plane-wave PAW DFT in VASP 6.6.1, at 520 eV, without spin–orbit coupling. rev-vdW-DF2 relaxed the crystal, with its cell and in its starting symmetry unless a mode at Γ proved clearly unstable, and the free molecule. r²SCAN-D4, r²SCAN+rVV10 and, in all but the dearest crystals, PBE0-D4 are single points on those structures. The compound is taken to stay this crystal and to evaporate whole: melting, other crystal forms, the loss of a ligand and decomposition weren't calculated, so a value doesn't show that it can be sublimed. Each molecule is in a cube that keeps it over 9 Å from its images, with a dipole correction. The crystal's k-mesh is 2×2×2 for its energies, in a primitive cell of 9.3×13.1×13.4 Å, and repeats over at least 10.5 Å for its relaxation. PBE0's exact exchange is cut off at 7 Å in both phases. No larger or smaller molecule was tried in the vapour. Its vibrations weren't calculated, so it has no vapour pressure, and the crystal's stability is untested.", "known_errors": ["In a check against measurements, rev-vdW-DF2 met our marks for enthalpies and temperatures, but missed our mark for changes between like compounds. They're mostly halides, carbonyls, cyclopentadienyls and β-diketonates, with no amide or alkoxide. Some vibrations, single points and gases' shapes were redone after its first scores.", "On 69 measured crystals the enthalpy's mean error was 13% in rev-vdW-DF2, 13% in r²SCAN-D4, 19% in r²SCAN+rVV10 and 11% in PBE0-D4, with biases of +8%, +3%, +17% and +3%. Part of that is the measurements', as two of one compound differ by 13% on average, in the 39 that have several. In rev-vdW-DF2 the change between 92 like pairs was off by 14 kJ/mol (81% of its mean size), with the right sign in 40 of the 53 changes of 10 kJ/mol or more.", "On 29, the kelvins at which a measured pressure is reached were off by 8%, 12%, 8% and 12%, in that order of methods, and the pressures by a mean 1.0, 1.6, 1.0 and 1.7 powers of ten. For the 16 metal-organics, hypothetical packings included, log10 of the calculated pressure over the measured one averaged +1.2, +1.9, +0.1 and +2.4, and 9 M(acac)3's entropies of sublimation were 12 to 20% too high, which r²SCAN+rVV10's high enthalpies offset.", "Hypothetical packings were off by 24% in 25 enthalpies and 15% in 6 temperatures, in rev-vdW-DF2. The worst temperature, ZrBr4's, was off by -44%.", "A second DFT program, our DFT code, repeated 44 early crystals' static energies on the same structures. It differed by a mean 1.5% in r²SCAN+rVV10, but was always lower in rev-vdW-DF2: by 4 to 7% for compounds with carbon, and by up to 18% for halides.", "In small crystals, 680 eV (six tested) or finer grids (five) moved the static energies by 0.6% at most. Another 3 Å on the least vacuum and the mesh's least repeat (eleven) moved them by up to 0.3%, or 2% in SbI3. A larger cell for the vibrations moved six crystals' entropies by up to 1.6%, and their lowest optical modes by up to 7%, but in 39 whose first cell had forces of over 0.04 eV/Å it moved the entropy by up to 6%, and in 17 of those a low mode by 10 to 58%. ", "For a random 30 early molecules of over 35 atoms, a longer search of the gas's shapes, from another seed, gained at most 0.6 kJ/mol (0.3% of the static energy). "], "spin": {"net_unpaired_electrons": "0", "about": "No other spin of the crystal's own molecule was calculated."}, "sublimation": [{"change": "Ta(C19H33N3)(NMe2)3, crystal → Ta(C19H33N3)(NMe2)3, gas", "static_energy_kJ_per_mol": {"rev-vdW-DF2": 166.0, "r²SCAN-D4": 143.0, "r²SCAN+rVV10": 172.8, "PBE0-D4": 131.6, "range": "41.2 kJ/mol, 27% of their mean size"}, "enthalpy_at_298_K_kJ_per_mol_guessed_as_2RT_less": {"rev-vdW-DF2": 161.1, "r²SCAN-D4": 138.1, "r²SCAN+rVV10": 167.9, "PBE0-D4": 126.6, "range": "41.3 kJ/mol, 28% of their mean size"}}], "parts_of_the_first_static_energy_kJ_per_mol": {"parting_the_rigid_molecules_in_rev-vdW-DF2": 179.8, "their_relaxing_in_the_gas_in_rev-vdW-DF2": -13.8, "the_D4_term_of_r²SCAN-D4": 104.8, "the_D4_term_of_PBE0-D4": 164.7}, "in_rev-vdW-DF2": {"mean_bonds_Å": {"measured": {"Ta–N": 2.009}, "relaxed_crystal": {"Ta–N": 2.038}, "gas": {"Ta–N": 2.032}}, "crystal": {"density_g_per_cm3": 1.493, "short_contacts_between_molecules_Å": {"C···H": 2.52, "H···H": 2.08, "N···H": 2.67}, "space_group": "P-1", "hall_symbol": "-P 1", "cell_Å_and_degrees": [9.283, 13.088, 13.407, 116.902, 101.76, 97.891], "fractional_sites": "Ta 0.7191 0.3524 0.0870; N 0.2994 0.1588 0.9206; N 0.8327 0.2293 0.0505; N 0.8028 0.4944 0.0752; N 0.8217 0.4340 0.2632; N 0.5008 0.3034 0.0873; N 0.5479 0.2598 0.9204; C 0.9979 0.2522 0.0842; C 0.7562 0.1027 0.9828; C 0.7156 0.5410 0.0097; C 0.9574 0.5715 0.1381; C 0.8408 0.5590 0.3452; C 0.8787 0.3767 0.3285; C 0.9995 0.8623 0.5948; C 0.3803 0.3061 0.3839; C 0.5801 0.2158 0.5854; C 0.9576 0.9810 0.6469; C 0.1721 0.8809 0.6171; C 0.3471 0.4003 0.3512; C 0.3599 0.1867 0.2752; C 0.4247 0.2114 0.6081; C 0.6772 0.1626 0.6462; C 0.0480 0.0612 0.7766; C 0.2584 0.9602 0.7480; C 0.4422 0.4133 0.2745; C 0.4567 0.2017 0.2004; C 0.4440 0.2714 0.7396; C 0.6910 0.2201 0.7771; C 0.2209 0.0813 0.7965; C 0.4179 0.2935 0.1652; C 0.5336 0.2106 0.7964; C 0.4336 0.2316 0.9642; H 0.0525 0.3483 0.1376; H 0.0403 0.2160 0.0070; H 0.0365 0.2101 0.1368; H 0.6316 0.0878 0.9629; H 0.7833 0.0606 0.8988; H 0.7927 0.0563 0.0313; H 0.7175 0.6341 0.0675; H 0.5968 0.4874 0.9670; H 0.7657 0.5403 0.9409; H 0.9562 0.6617 0.2035; H 0.0274 0.5359 0.1848; H 0.0138 0.5823 0.0770; H 0.7915 0.6038 0.2996; H 0.9637 0.6053 0.3910; H 0.7856 0.5700 0.4141; H 0.8685 0.2827 0.2690; H 0.8149 0.3815 0.3915; H 0.0003 0.4217 0.3809; H 0.9598 0.8107 0.6352; H 0.9392 0.8089 0.4998; H 0.4990 0.3365 0.4416; H 0.3058 0.2955 0.4348; H 0.5655 0.1688 0.4903; H 0.6407 0.3096 0.6195; H 0.8340 0.9658 0.6355; H 0.9821 0.0267 0.5976; H 0.2099 0.9236 0.5685; H 0.2009 0.7946 0.5822; H 0.2246 0.3749 0.3034; H 0.3687 0.4865 0.4313; H 0.3898 0.1215 0.3013; H 0.2382 0.1501 0.2221; H 0.3580 0.2539 0.5678; H 0.3583 0.1175 0.5656; H 0.6240 0.0660 0.6037; H 0.7917 0.1717 0.6344; H 0.0208 0.1481 0.8115; H 0.0164 0.0210 0.8289; H 0.2265 0.9176 0.7981; H 0.3827 0.9728 0.7636; H 0.4129 0.4782 0.2479; H 0.5644 0.4477 0.3255; H 0.4395 0.1170 0.1200; H 0.5791 0.2317 0.2506; H 0.3322 0.2707 0.7561; H 0.5071 0.3658 0.7822; H 0.7520 0.3152 0.8222; H 0.7586 0.1786 0.8183; H 0.2479 0.1200 0.7419; H 0.2960 0.2604 0.1136; H 0.4735 0.1147 0.7478"}, "gas": {"Ta(C19H33N3)(NMe2)3": {"search": "The learned potential OrbMol-v2 relaxed 40 shaken starts, with any groups turned, and no other isomer tried. DFT relaxed the shape that it has in the crystal's start, and the potential's lowest. The second ended lower, by 0.6 kJ/mol.", "ligand_atoms_at_bonding_distance": "Ta has 5 N", "dipole_D": 4.56, "structure_Å": "Ta -0.689 -1.217 0.550; N 0.903 2.240 -0.379; N -1.798 -1.879 -0.978; N 0.498 -2.512 1.471; N -2.228 -1.284 1.881; N -0.375 0.751 0.959; N 0.682 -0.218 -0.695; C -2.686 -3.028 -0.856; C -1.965 -1.209 -2.261; C 0.331 -3.954 1.428; C 1.613 -2.094 2.310; C -3.551 -0.747 1.593; C -2.075 -1.515 3.311; C 2.034 4.427 -3.898; C -1.867 4.510 2.535; C 4.147 -2.239 -2.307; C 2.966 4.447 -2.682; C 1.400 3.044 -4.082; C -2.801 3.643 1.684; C -0.959 3.639 3.410; C 4.316 -0.824 -1.744; C 2.793 -2.396 -3.006; C 2.237 3.987 -1.416; C 0.679 2.591 -2.809; C -2.007 2.651 0.830; C -0.156 2.649 2.561; C 3.150 -0.461 -0.820; C 1.633 -2.008 -2.082; C 1.620 2.593 -1.590; C -1.094 1.778 1.708; C 1.800 -0.578 -1.552; C 0.502 1.046 -0.115; H -2.623 -3.467 0.150; H -2.430 -3.807 -1.599; H -3.742 -2.738 -1.029; H -1.266 -0.366 -2.345; H -1.777 -1.910 -3.099; H -2.999 -0.827 -2.379; H 1.243 -4.449 1.039; H -0.508 -4.234 0.772; H 0.130 -4.366 2.437; H 2.566 -2.529 1.949; H 1.710 -0.999 2.306; H 1.469 -2.429 3.357; H -3.675 -0.576 0.513; H -3.731 0.217 2.113; H -4.338 -1.450 1.931; H -1.099 -1.971 3.530; H -2.870 -2.192 3.684; H -2.154 -0.572 3.893; H 1.231 5.174 -3.750; H 2.580 4.724 -4.809; H -1.239 5.129 1.867; H -2.452 5.206 3.160; H 4.968 -2.481 -3.002; H 4.211 -2.967 -1.476; H 3.386 5.456 -2.536; H 3.824 3.775 -2.874; H 2.194 2.313 -4.331; H 0.701 3.050 -4.936; H -3.488 3.090 2.355; H -3.436 4.276 1.041; H -0.276 4.269 4.004; H -1.585 3.084 4.136; H 5.274 -0.735 -1.204; H 4.359 -0.100 -2.580; H 2.771 -1.748 -3.903; H 2.661 -3.430 -3.364; H 2.920 3.971 -0.549; H 1.423 4.693 -1.165; H -0.165 3.272 -2.588; H 0.246 1.584 -2.940; H -2.688 1.998 0.254; H -1.378 3.192 0.104; H 0.458 1.991 3.202; H 0.531 3.185 1.887; H 3.270 0.555 -0.409; H 3.130 -1.153 0.042; H 1.593 -2.702 -1.220; H 0.670 -2.100 -2.611; H 2.460 1.902 -1.815; H -1.745 1.228 2.414; H 1.836 0.088 -2.440"}}}, "run_times": ["r²SCAN single point on a molecule, to choose its spin, in VASP (83 atoms): 61 s on 32 vCPUs (Intel Xeon).", "rev-vdW-DF2 relaxation of a crystal and its cell in VASP (166 atoms): 1,077 s on 16 vCPUs (Intel Xeon).", "single points on a crystal, up to r²SCAN+rVV10, in VASP (166 atoms): 1,777 s on 16 vCPUs (AMD EPYC).", "single points on a crystal, up to PBE0, in VASP (166 atoms): 10,828 s on 32 vCPUs (AMD EPYC).", "rev-vdW-DF2 single point on a molecule in its crystal's shape, in VASP (83 atoms): 180 s on 32 vCPUs (AMD EPYC).", "a search of a molecule's shapes, with the learned potential OrbMol-v2 (83 atoms): 570 s on 8 vCPUs (AMD EPYC).", "rev-vdW-DF2 relaxation of a molecule in VASP, 2 runs (83 atoms): 965 to 1,905 s each on 32 vCPUs (AMD EPYC, Intel Xeon).", "single points on a molecule, up to r²SCAN+rVV10, in VASP (83 atoms): 616 s on 32 vCPUs (AMD EPYC).", "single points on a molecule, up to PBE0, in VASP (83 atoms): 388 s on 32 vCPUs (AMD EPYC)."]}